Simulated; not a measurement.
{"formula": "YNbO4", "space_group": "C2/c", "property": "point defect", "of": {"defect": "Mg on Y's site"}, "method": {"name": "r²SCAN supercell at one k-point, searched from several starting structures in PBEsol, relaxed in VASP, given its energies by single points in our DFT code, corrected for its size, and set against HSE06's band edges", "program": "VASP 6.6.1 for the supercells' structures, with our DFT code for their energies, our DFT code for the band edges and the permittivity, and pydefect 0.10.1 for the correction", "known_error": "Twenty-four acceptors' levels were 0.26 eV from measured ones on average, and mostly too deep; formation energies were 0.5 eV off for Schottky and Frenkel pairs, nearly all in halides, and a like calculation of neutral oxygen vacancies was 0.8 eV off. All those tests but the oxygen vacancies' had VASP's energies for the supercells, and not our DFT code's. The cells weren't relaxed again in our DFT code, which would usually change the energies only slightly."}, "notes": ["Charges from +3 to −1 were calculated, in a supercell of 60 atoms whose images lie 9.8 Å apart. There, at one mean-value k-point, away from Γ, VASP relaxed 14 defect structures with PBEsol, and then, with r²SCAN, the best at each charge that the defect held. A relaxation stops, often at its first step in the second functional, once it is predicted to gain under 4 meV more in the first or 8 meV in the second, and that gain is counted. One that runs out of steps may have up to 50 meV left. The size correction (after Kumagai and Oba) uses a static permittivity of 13 to 30 by axis.", "The remaining notes are on the crystal's structure and ground state.", "In a wide-gap oxide of Ti, V, Nb, Ta, Mo or W, the gap in r²SCAN is typically 0 to 15% below the measured edge of absorption, by our tests."], "caution": "Some of these results are doubtful; see the notes after them.", "structure": {"cell": {"a": 7.084, "b": 10.985, "c": 5.093, "beta": 131.81}, "sites": [["Y", "4e", 0, 0.1285, 0.25], ["Nb", "4e", 0, 0.6081, 0.25], ["O", "8f", 0.1604, 0.2896, 0.6617], ["O", "8f", 0.2469, 0.4675, 0.2017]], "relaxed_in": "r²SCAN", "starting_structure": "a measured one from the Crystallography Open Database"}, "values": {"host_band_gap_eV": 5.24, "stable_charges": null, "transition_levels": [{"charges": "+3/+2", "above_valence_band_eV": 0.01, "below_conduction_band_eV": 5.23}, {"charges": "+2/+1", "above_valence_band_eV": null, "below_conduction_band_eV": null}, {"charges": "+1/-1", "above_valence_band_eV": null, "below_conduction_band_eV": null}], "formation_energy_with_fermi_level_at_valence_band_top_eV": {"+3": null, "+2": null, "+1": null, "-1": 3.44}, "formation_energy_with_fermi_level_in_mid_gap_eV": 0.82, "growth_for_these_energies": {"favours_the_defect": "most", "chemical_potentials_from_elements_at_0_K_eV": {"Mg": -4.93, "Y": -8.67}, "in_equilibrium_with": ["O₂ gas at 1000 K and 1 bar", "solid Mg₄Nb₂O₉ from the Materials Project", "solid MgNb₂O₆ from the Materials Project"]}, "unpaired_electrons": {"+3": null, "+2": null, "+1": 0, "-1": 0}}, "ground_state": {"method": "r²SCAN", "program": "our DFT code", "energy_above_hull_meV_per_atom": 0, "magnetic_order": "none"}, "notes_on_the_results": {"notes": ["Aligned by the mean electrostatic potential, HSE06's valence-band top lies 0.71 eV below r²SCAN's, and its conduction-band bottom 0.43 eV above r²SCAN's, whose gap is 4.10 eV with the supercell's settings. Unless it is said below, a deep level stays put while those edges move, so its depth changes by that edge's shift.", "The formation energies and levels are from single points in our DFT code with r²SCAN, at the same k-point, on the structures that VASP relaxed: the perfect cell's and the defect's at charges of +3, +2, +1 and −1, and also as the trapped hole distorts it. The elements' energies are our DFT code's too, as the chemical potentials are. The structures, the spins, the orbitals that decide which states count and the relaxation that follows a capture are VASP's. So are r²SCAN's own gap and band edges above, and the energy by which the perfect crystal traps a carrier, which therefore compares only roughly with the energies here.", "At a charge of −1, it has 8 O at 2.17 to 2.53 Å, where Y had 8 O at 2.31 to 2.41 Å. At a charge of +2, with one unpaired electron and 86% of the atoms' spin on two O, it has 6 O at 2.00 to 2.26 Å, where Y had 8 O at 2.31 to 2.41 Å, and lies 0.6 Å off the site, and one O atom has moved 1.6 Å off its site. At a charge of +3, it has 7 O at 2.04 to 2.34 Å, where Y had 8 O at 2.31 to 2.41 Å, and lies 0.5 Å off the site, and 2 O atoms have moved 1.3 to 1.4 Å off their sites.", "The following capture's numbers are only for information, and aren't settled, since one of its two states is never stable. At a charge of 0 the defect can capture an electron from the conduction-band bottom, which frees 4.52 eV. The atoms then move, by 3.0 amu^½ Å in mass-weighted distance, and give 1.10 eV to phonons, so the emission peaks at 3.42 eV. Of that relaxation, 0.34 eV is the correction for the cell's size, mostly for the ions' polarisation beyond it. The motion and its forces are only those within the cell. By the forces that set off that motion, the phonons' mean energy is 57 meV, and so the Huang–Rhys factor is 19. That makes the band 0.59 eV wide at half its height in the cold, and 0.66 eV at 300 K. The two states' parabolas cross 2.6 eV up, which is the classical barrier to capture without light. Any error in HSE06's gap passes into these energies. This capture is at the level (0/−1), 0.72 eV above the valence-band top and 4.52 eV below the conduction-band bottom. That isn't among the levels above, since the state at a charge of 0 misses being stable by 0.14 eV where it comes nearest. In that state the hole traps itself. 55% of its orbital is on one O, with 24% in all on two more O nearby. The first O's 2 bonds to Nb, of 1.91 to 2.39 Å, lengthen by 0.08 Å, its bond to Y, of 2.29 Å, lengthens by 0.11 Å, and its bond to Mg, of 2.50 Å, lengthens by 0.25 Å.", "That near the valence-band top, and at so high a charge, (+3/+2) may not lie in the gap at all, given the error of the correction for the cell's size.", "Where this defect's charge is +3, +2 or +1, an atom has left its site, or a carrier lies some way off, so the defect has no clear centre. The size correction's point charge is then put at whichever of several places, among the defect's parts, makes the correction largest. One point charge describes so extended a defect only roughly, so those energies and their levels are less sure.", "The closed shell at a charge of +1 came out unstable beside a stable open one, from whose structure it wasn't started. So a lower form or spin of it may have been missed, and its energy and levels aren't settled.", "These numbers aren't settled, and are only for information. With the Fermi level at the valence-band top, the formation energy came out at 2.26 eV at a charge of +1.", "With the Fermi level at the valence-band top, the formation energy is 2.72 eV at a charge of 0. By these runs that charge is never stable.", "O₂ is taken as no richer than at 1000 K and 1 bar, and all else is at 0 K. With the Fermi level less than 1.80 eV below the conduction-band bottom its energy is below zero, so it would form until it had pushed the Fermi level back.", "The level (+3/+2) lies inside r²SCAN's own valence band, and would leave the gap if it moved with that edge to HSE06's. By this method, the last hole at a charge of +3 is bound hardly more deeply, if at all, than one that traps itself in the perfect crystal, which gains 0.35 eV with its self-interaction avoided. So it may belong or pass to the host, and that charge may not be stable. Its structure at a charge of +1 isn't described here, and may differ by bonds that are broken or made. This Mg has no valence electron left to give once the defect's charge is −1, so at +3 the further holes are on the host's atoms, some of which may have formed a new bond. Only the nearest neighbours are listed, so longer bonds may be left out. In such a compound of Nb, HSE06's gap may be too wide as well as too narrow, and the levels' depths err with it. The edges' error also passes into the formation energies of charged states, and of those with a shallow or localised carrier.", "With two or more holes, this defect may have a lower structure than the search found, since two O atoms can then bond, and not every pair was tried. So the values that this is likeliest to change aren't given, and the others are for the structures that were found.", "At one or more charges, the potentials at the distant atoms, on which the correction for the supercell's size is aligned, disagree among themselves. So that correction is unusually uncertain there, and the values that it's likeliest to spoil aren't given."]}, "run_times": {"this_property": ["Our DFT code, r²SCAN single point, 7 runs: from 4 s (12 atoms, 75 k-points) to 2.2 min (60 atoms, 1 k-point, spin-polarised, charged cell) on 4 vCPUs (Intel Xeon), summing to 6.8 min.", "Our DFT code, HSE06 single point with band energies (12 atoms, 45 k-points, bands at 6 k-points): 35 s on 16 vCPUs (Intel Xeon).", "Our DFT code, r²SCAN single point with band energies, 2 runs (12 atoms, 128 k-points): 9 s (bands at 4 k-points) and 33 s (bands at 15 k-points) on 4 vCPUs (Intel Xeon).", "Our DFT code, r²SCAN DFPT Γ-point phonons, permittivity and Born charges with their ground state (12 atoms, 75 k-points): 2.4 min on 16 vCPUs (Intel Xeon).", "pydefect, finite-size charge corrections, 25 runs: 2 to 3 s each on 4 vCPUs, summing to 58 s.", "Its runs, timed or not, include those on the perfect crystal, and any on an element, but not those behind its hull of competing phases."]}}